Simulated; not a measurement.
{"formula": "AlN", "space_group": "P6_3mc", "property": "point defect", "of": {"defect": "interstitial As"}, "method": {"name": "DD-RSH-CAM supercell at one k-point, with the atoms relaxed from where r²SCAN left them after a search in PBEsol, and corrected for its size, with r²SCAN's changes of energy in a larger supercell of 156 atoms", "program": "VASP 6.6.1, with our DFT code for the band gap and the permittivities, and pydefect 0.10.1 for the correction", "known_error": "This sort of defect wasn't checked systematically, but donors' levels deeper than 0.1 eV were 0.4 eV from measured ones on average, and anion vacancies' 0.2 eV; those tests had no larger supercell and no relaxation in the hybrid. This method failed a later check on impurities of many sorts, though it would have passed without the cases in Ge. It missed 6 of 24 measured levels, and we allowed at most a fifth. With each missed one put at a band edge, it was off by 19% of the gap on average, and a guess of mid-gap by 28%. That leaves out 82 more, which it hadn't settled or hadn't been run for. Of the 17 in hosts other than Ge it missed 3, and was off by 14%, against that guess's 25%."}, "notes": ["Charges from +5 to −3 were calculated, in a supercell of 64 atoms whose images lie 9.6 Å apart. There, at one mean-value k-point, away from Γ, VASP relaxed 30 defect structures with PBEsol, and then, with r²SCAN, the best at each charge that the defect held. A relaxation stops, often at its first step in the second functional, once it is predicted to gain under 4 meV more in the first or 8 meV in the second, and that gain is counted. One that runs out of steps may have up to 50 meV left. The size correction (after Kumagai and Oba) uses a static permittivity of 7.7 to 9.1 by axis.", "The remaining notes are on the crystal's structure and ground state.", "The gap in r²SCAN is typically 20 to 30% too narrow, by our tests."], "caution": "Some of these results are doubtful; see the notes after them.", "structure": {"cell": {"a": 3.107, "c": 4.979}, "sites": [["Al", "2b", "1/3", "2/3", 0], ["N", "2b", "1/3", "2/3", 0.3816]], "relaxed_in": "r²SCAN", "starting_structure": "a measured one from the Crystallography Open Database"}, "values": {"host_band_gap_eV": 6.47, "stable_charges": null, "transition_levels": [{"charges": "+5/+3", "above_valence_band_eV": 1.37, "below_conduction_band_eV": 5.1}, {"charges": "+3/0", "above_valence_band_eV": null, "below_conduction_band_eV": null}, {"charges": "0/-1", "above_valence_band_eV": 4.0, "below_conduction_band_eV": 2.47}, {"charges": "-1/-3", "above_valence_band_eV": 6.35, "below_conduction_band_eV": 0.12}]}, "ground_state": {"method": "r²SCAN", "program": "our DFT code", "energy_above_hull_meV_per_atom": 0, "magnetic_order": "none"}, "notes_on_the_results": {"notes": ["VASP then relaxed the perfect cell and ten of the defect's structures in DD-RSH-CAM, on the same lattice. The perfect cell's atoms hardly moved. The valence-band top is the perfect cell's highest level, moved by r²SCAN's step from its k-point to the true top, and the gap of 6.5 eV is DD-RSH-CAM's by our DFT code. DD-RSH-CAM's share of exact exchange falls from 100% at short range to 24% at long range, which is the inverse of the crystal's electronic permittivity, and is half way between at 0.3 Å.", "The study in r²SCAN has these doubts. At a charge of +1 the search missed a lower structure, that of the next charge, so its energy and levels aren't settled. The hybrid started only from its structures, so a level beside a charge of +1 isn't settled here either.", "With r²SCAN, VASP also relaxed the states that are stable or nearly so in a larger supercell, of 156 atoms whose images lie 12.3 Å apart, and corrected them likewise. That changed their energies by −0.58 eV at +5, −0.46 eV at +4, −0.26 eV at +3, −0.15 eV at +2, −0.16 eV at +1, +0.04 eV at 0, +0.15 eV at −1 and +0.40 eV at −3. DD-RSH-CAM wasn't run in that cell, and its energies at those charges are given the same changes. A still larger cell might move a level by up to as much again, either way.", "As the Fermi level rises through the gap, the defect's charge seems to go from +5 to +3, then 0, then −1, then −3. (+5/+3) lies 1.37 eV above the valence-band top and 5.10 eV below the conduction-band bottom. It takes more than one electron at once (negative U), and there the charge +4 lies 0.65 eV higher. (+3/0) isn't settled, and came out 2.71 eV above the valence-band top and 3.76 eV below the conduction-band bottom. It takes more than one electron at once (negative U), and there the charge +2 lies 0.14 eV higher and +1 lies 0.41 eV higher. (0/−1) lies 4.00 eV above the valence-band top and 2.47 eV below the conduction-band bottom. (−1/−3) lies 6.35 eV above the valence-band top and 0.12 eV below the conduction-band bottom. It takes more than one electron at once (negative U), and there the charge −2 lies 0.17 eV higher.", "Counting from the valence-band top, the study from r²SCAN's energies, in HSE06's gap of 5.6 eV, has (+5/+3) at 0.64 eV; (+3/+2) at 2.00 eV; (+2/0) at 2.25 eV; (0/−1) at 3.53 eV. That puts (+5/+3) 4.96 eV, (+3/+2) 3.60 eV, (+2/0) 3.35 eV and (0/−1) 2.07 eV below HSE06's conduction-band bottom. Not all of that study's levels are settled.", "At a charge of −3, it has 4 Al at 2.13 to 2.29 Å and 1 N at 2.49 Å, and one N atom has moved 2.0 Å away from it. At a charge of −1, it has 1 N at 1.85 Å and 2 Al at 2.21 to 2.25 Å, and one N atom has moved 1.3 Å away from it. At a charge of 0, with one unpaired electron and 54% of the atoms' spin on one As, it has 1 N at 1.77 Å, and one N atom has moved 1.1 Å away from it. At a charge of +3, it has 3 N at 1.82 to 1.95 Å, and one Al atom has moved 0.8 Å away from it. At a charge of +5, it has 4 N at 1.76 to 1.80 Å, and one Al atom has moved 1.8 Å away from it.", "At a charge of +1 it can rearrange, but the best such structure that was found misses being stable by 0.41 eV where it comes nearest: it has 2 N at 1.80 to 2.05 Å, and one N atom has moved 0.8 Å off its site.", "The defect's own relaxation in DD-RSH-CAM gained 0.04 eV at +5, 0.29 eV at +4, 0.16 eV at +3, 0.05 eV at +2, 0.05 eV at +1, 0.03 eV at 0, 0.03 eV at −1, 0.03 eV at −2 and 0.02 eV at −3.", "The following capture's numbers are only for information, and aren't settled, since one of its two states isn't counted as stable. At a charge of +3 the defect can capture an electron from the conduction-band bottom, which frees 3.62 eV. The atoms then move, by 7.5 amu^½ Å in mass-weighted distance, and give 2.07 eV to phonons, so the emission peaks at 1.55 eV. Of that relaxation, 0.21 eV is the correction for the cell's size, mostly for the ions' polarisation beyond it. The motion and its forces are only those within the cell. By the forces that set off that motion, the phonons' mean energy is 44 meV, and so the Huang–Rhys factor is 47. That makes the band 0.71 eV wide at half its height in the cold, and 0.86 eV at 300 K. The two states' parabolas cross 0.29 eV up, which is the classical barrier to capture without light. Any error in DD-RSH-CAM's gap passes into these energies. This capture is at the level (+3/+2), 2.85 eV above the valence-band top and 3.62 eV below the conduction-band bottom. That isn't among the levels above, since the state at a charge of +2 misses being stable by 0.14 eV where it comes nearest. In that state, with one unpaired electron and 44% of the atoms' spin on one As, it has 1 N at 1.77 Å, and one Al atom has moved 1.1 Å away from it.", "That near the conduction-band bottom, and at so high a charge, (−1/−3) may not lie in the gap at all, given the error of the correction for the cell's size. At a charge of +5 the correction for the cell's size is 8.0 eV. It takes the charge as a point, and hasn't been tested here at so high a charge, so what rests on that state is less sure than usual.", "Each charge's spin was chosen at a k-point that splits degenerate levels, and in PBEsol unless another came close there, so a higher one may be the true one. Only its likeliest places were calculated, so a lower one may have been missed. At a charge of −3 it has pushed one N so far that it may have taken that atom's site, and left that atom as the interstitial. The two may then cost less apart. Only the nearest neighbours are listed, so longer bonds may be left out.", "This defect has no settled list of stable charges in r²SCAN, HSE06 or DD-RSH-CAM, so the functionals aren't compared on those, or on whether it has donor or acceptor levels. Of the levels that can be compared, (+5/+3) differs most: r²SCAN, HSE06 and DD-RSH-CAM put it 11%, 11% and 21% of the way up their gaps, and differ by 10% of the gap. Levels that aren't settled in r²SCAN, HSE06 or DD-RSH-CAM are left out of this comparison, and the functionals may differ more on those. These results aren't independent: each hybrid starts from r²SCAN's structures and spins and tries no other charge, and r²SCAN takes HSE06's band edges.", "Across a series of dopants between the atoms in this crystal, r²SCAN, HSE06 and DD-RSH-CAM mostly agree on the trend of the levels that all three give as values. Among 12 dopants, 110 pairs of those levels have the same charges and lie at least 5% of the gap apart in some functional, and all three put 99 of these pairs in the same order. That leaves out any level that one of them doesn't settle, on which they may agree less. On whether a dopant can turn positive, negative, both or neither anywhere in the gap, they agree for 7 of the 10 whose stable charges all three give.", "The remaining notes are on the crystal's structure and ground state.", "Only estimates put some other structures of this formula higher, so one may still be lower. They rest partly on a stored DFT result in our DFT code's r²SCAN, and partly on structures that a learned potential relaxed, and DFT didn't."]}, "run_times": {"this_property": ["Our DFT code, r²SCAN DFPT permittivity and Born charges with their ground state (4 atoms, 320 k-points, further k-points of its own for the field's response): 12 s on 4 vCPUs (Intel Xeon).", "Our DFT code, RPA@r²SCAN dielectric matrix at one q-point with its ground state (4 atoms, 18 k-points, 374 empty bands, 150 eV screening cutoff): 3 s on 4 vCPUs (AMD EPYC).", "Our DFT code, DD-RSH-CAM single point (4 atoms, 144 k-points): 3 s on 16 vCPUs (AMD EPYC).", "Our DFT code, r²SCAN single point (4 atoms, 320 k-points): 4 s on 4 vCPUs (AMD EPYC).", "Our DFT code, HSE06 single point (4 atoms, 144 k-points): 3 s on 16 vCPUs (AMD EPYC).", "Our DFT code, r²SCAN single point with band energies (4 atoms, 600 k-points, bands at 4 k-points): 4 s on 4 vCPUs (AMD EPYC).", "Our DFT code, r²SCAN DFPT Γ-point phonons, permittivity and Born charges with their ground state (4 atoms, 320 k-points, further k-points of its own for the field's response): 8 s on 4 vCPUs (Intel Xeon).", "pydefect, finite-size charge corrections, 61 runs: 2 to 4 s each on 4 vCPUs, summing to 2.4 min.", "Its runs, timed or not, include those on the perfect crystal, and the semilocal search for the defect's structures."]}}